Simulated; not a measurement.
{"step": "Rh(CH2CHCH2)(CO)2* + H* → Rh(CO)2* + CH3CHCH2*", "face": "Rh(111)", "about": "Part of a network of reactions for the thermal atomic layer deposition of Rh on itself. The slab was cut from the crystal at rev-vdW-DF2's lattice (a = 3.811 Å), and is 6.6 Å thick, with its lowest 50% of atoms held. In rev-vdW-DF2's tests of this slab with Cl, CO and an adatom, a finer k-mesh than the energies' moved an energy of adsorption by up to 0.01 eV (0.6%), a wider cell (where the site was the same) by 0.04 eV (2.1%), and more held layers by 0.06 eV (3.0%), where the percentages are of those energies' mean size. The clean slab has no moment in rev-vdW-DF2, but r²SCAN+rVV10 has a magnetic state that is 3 meV an atom lower, which isn't used.", "method": "Plane-wave PAW DFT in our DFT code. rev-vdW-DF2 made the structures and vibrations, from starts that learned potentials proposed, and r²SCAN+rVV10, optB88-vdW and RPBE are single points on those structures. optB88-vdW is close kin to rev-vdW-DF2, so their agreement shows little, and RPBE has no dispersion, so it binds large fragments too weakly. A star marks what is adsorbed. Each fragment is alone in its cell on a clean face, where a film that grows is crowded and rough. Energies are electronic, with no zero-point energy unless they say so. The slab is Rh64, with its lowest 32 atoms held, in a cell of 1.01 nm² by 25 Å, with a dipole correction. Its k-mesh is 2×2 shifted for structures and 3×3 shifted for energies, which are extrapolated from a Gaussian smearing of 0.2 eV. Each energy had a search for lower electronic states. rev-vdW-DF2's also tested for a magnet, and the other methods have spin only where it found one. Wavenumbers are with the slab held still, so by the reduced mass the stretch of a bond to one of its atoms is too low, by up to about half where that atom is much the lighter. Reactants and products are each at their lowest found, and apart, from runs that aren't among those timed here. For a metal complex that any cycle doses, a whole silane, H2, O2, O3 and N2O, that is only among the forms in which it lands from the gas. Atoms count as bonded within 1.22 times the sum of their covalent radii plus 0.1 Å, and hollows of different stacking aren't told apart.", "search": "The learned potential PET-MAD began 64 scans, and refined the lowest, which it also tried at 24 other places. Another learned potential climbed from 32 copies of the lowest tops. DFT tried 1 of the lowest paths, and a lower one may exist. Moves between sites and conformers are taken to be faster than the step. One calculator jumped between all these structures, which is the likely cause of any warning on its trajectory's energy.", "known_errors": ["Against 15 barriers of small molecules on Ru, Rh, Ir and NiAl, derived from measurements (three are those of functionals that match molecular beams, one of them RPBE), the mean absolute error was 0.41 eV (46% of the mean size) in rev-vdW-DF2, 0.50 (55%) in r²SCAN+rVV10, 0.35 (39%) in optB88-vdW and 0.16 (18%) in RPBE. On average rev-vdW-DF2 put the 7 from the gas 0.56 eV (77%) too low, the 5 splittings on the surface 0.29 eV (31%) too low and the 3 recombinations 0.28 eV (22%) too high. In rev-vdW-DF2, 29 differences between them of over 0.2 eV (0.87 on average) were 58% off, and 86% had the right sign. So rev-vdW-DF2 missed our pass mark (0.2 eV and 25%, with differences under 50% off and 85% right in sign). RPBE met it. Trends between faces are barely tested. No measured case had a halogen, a precursor or a large ligand, or was on Mo or a silicide.", "In all 26 whole reactions that were checked against tabulated enthalpies (of metal halides, carbonyls and RuO₄), all four methods put the way from the gaseous precursor to the film too far uphill, by a mean 1.6 to 1.9 eV a molecule (47% to 57% of the mean size). Their spread doesn't show this error, and how it's shared among the steps is unknown.", "A random 162 steps were searched again on PET-MAD alone, about three times as hard and from another seed. In rev-vdW-DF2 its top was over 0.1 eV lower (about 14% of a typical barrier) in 24, and that much higher in 11. Only 10 of the lower ones were converged saddles that lead to the products, and those were at most 0.5 eV lower.", "As a test of the program alone, VASP made r²SCAN+rVV10 single points on the same structures for 1099 steps of smaller fragments without spin. Its barriers differed from our DFT code's by a mean 0.004 eV (0.6% of their mean size), and by at most 0.03."], "outcome": "The top is a saddle that was converged on DFT's forces, with a negative curvature along its mode. DFT relaxations from its two sides gave the structures before and after it. Those could stop at 0.05 eV/Å, so either may be a shelf and no true minimum. It's the highest point of a path of several stages, not all of which DFT followed.", "top_above_the_reactants_eV": {"rev-vdW-DF2": 1.15, "r²SCAN+rVV10": 1.14, "optB88-vdW": 1.23, "RPBE": 1.52, "range": "0.38 eV, 30% of their mean size (0.09 eV without RPBE)"}, "reaction_energy_eV": {"rev-vdW-DF2": 0.21, "r²SCAN+rVV10": 0.16, "optB88-vdW": 0.22, "RPBE": 0.41, "range": "0.25 eV, 100% of their mean size (0.06 eV without RPBE)", "signs": "agree"}, "rates": {"about": "By transition-state theory, at kT/h over the highest in free energy of the top and the two sides, with no tunnelling, diffusion or count of equivalent paths. Where two fragments meet, a constant is per site, and is to be multiplied by both coverages. The adsorbate's atoms vibrate harmonically on a rigid slab, with imaginary modes and those under 50 cm⁻¹ raised to that, which understates the entropy of what is loosely bound.", "°C": [200, 300, 400], "forward": {"rev-vdW-DF2_zero_point_change_to_the_top_eV": -0.09, "rev-vdW-DF2_prefactor_over_the_top_at_300_°C_per_s": "2.7e+12", "log10_rate_constant_per_s": {"rev-vdW-DF2": [1.1, 3.1, 4.5], "r²SCAN+rVV10": [1.1, 3.2, 4.6], "optB88-vdW": [0.2, 2.4, 3.9], "RPBE": [-2.9, -0.2, 1.7], "range": [4.0, 3.4, 2.9], "range_without_RPBE": [0.9, 0.8, 0.7]}}, "backward": {"rev-vdW-DF2_zero_point_change_to_the_top_eV": -0.17, "rev-vdW-DF2_prefactor_over_the_top_at_300_°C_per_s": "2.2e+12", "log10_rate_constant_per_s": {"rev-vdW-DF2": [4.1, 5.6, 6.7], "r²SCAN+rVV10": [3.7, 5.2, 6.3], "optB88-vdW": [3.4, 5.0, 6.1], "RPBE": [2.3, 4.1, 5.4], "range": [1.8, 1.5, 1.3], "range_without_RPBE": [0.7, 0.6, 0.6]}}}, "in_rev-vdW-DF2": {"apart": {"Rh(CH2CHCH2)(CO)2*": "Rh to 3 Rh; C to 1 Rh (×2)", "H*": "H to 3 Rh", "Rh(CO)2*": "Rh to 3 Rh; C to 1 Rh; C to 3 Rh", "CH3CHCH2*": "C to 1 Rh (×2)"}, "along_the_path": {"before": {"eV_against_the_top_on_the_structures_mesh": -0.77, "parting_Rh1–C7_Å": 2.1, "forming_C7–H14_Å": 3.68, "bonded": "Rh to 3 Rh; C to 1 Rh (×4); H to 3 Rh"}, "top": {"eV_against_the_top_on_the_structures_mesh": 0.0, "parting_Rh1–C7_Å": 2.23, "forming_C7–H14_Å": 1.58, "bonded": "Rh to 3 Rh; C to 1 Rh (×4); H to 1 Rh"}, "after": {"eV_against_the_top_on_the_structures_mesh": -0.61, "parting_Rh1–C7_Å": 3.04, "forming_C7–H14_Å": 1.12, "bonded": "Rh to 3 Rh; C to 3 Rh; C to 1 Rh (×3)"}}, "at_the_top": {"bonds_to_the_slab_Å": {"Rh1–Rh(s)": [2.57, 2.66, 2.75], "C2–Rh(s)": [2.23], "C5–Rh(s)": [2.18], "C10–Rh(s)": [1.96], "C12–Rh(s)": [1.94], "H14–Rh(s)": [1.83]}, "own_bonds_Å": {"C2–C5": 1.43, "Rh1–C7": 2.23, "C5–C7": 1.48, "Rh1–C10": 2.04, "C10–O11": 1.18, "Rh1–C12": 2.03, "C12–O13": 1.18, "Rh1–H14": 1.77}, "bader_charge_e": -0.35, "bader_charges_e": {"Rh1": 0.32, "C2": -0.16, "C5": -0.05, "C7": -0.15, "C10": 0.8, "O11": -1.09, "C12": 0.83, "O13": -1.09}, "work_function_eV": {"clean": 5.43, "with_it": 4.96}, "d_band_centre_of_the_bonded_atoms_when_clean_eV": -1.77, "largest_move_of_a_slab_atom_Å": 0.24, "wavenumbers_cm-1": "820i 48 70 76 88 112 163 172 192 205 227 296 322 367 390 392 397 402 421 440 481 673 680 712 875 891 935 963 1033 1157 1188 1308 1357 1408 1412 1776 1805 2868 2900 2973 2993 3045", "structure_Å": "Rh1 0.00 0.00 2.19; C2 3.75 -2.20 2.05; H3 4.56 -1.49 2.29; H4 4.03 -3.26 2.22; C5 2.41 -1.85 2.41; H6 1.75 -2.69 2.66; C7 2.01 -0.55 2.99; H8 2.84 0.15 3.13; H9 1.44 -0.65 3.93; C10 -1.90 0.73 2.11; O11 -2.63 1.00 3.00; C12 -0.59 -1.94 2.05; O13 -0.93 -2.57 2.99; H14 1.67 0.39 1.76; Rh(s) -0.22 -1.83 0.15; Rh(s) -1.62 0.61 0.17; Rh(s) 1.21 0.59 0.00; Rh(s) 2.53 -1.80 0.23"}}, "notes_on_the_results": {"doubts": ["Rh(CO)2* has a ligand that touches its Rh only by another atom than the usual C, which is 2.59 Å away."]}, "run_times": ["a search for a fragment's poses with the learned potential PET-MAD (77 atoms): 1,433 s on 16 vCPUs (AMD EPYC).", "a search for a step's saddles with the learned potential PET-MAD (78 atoms): 5,525 s on 16 vCPUs (AMD EPYC).", "rev-vdW-DF2 search for a saddle and its ends in our DFT code, with the learned potential PET-MAD choosing the steps (78 atoms): 840 s on 16 vCPUs (AMD EPYC).", "rev-vdW-DF2 relaxation of a slab in our DFT code (64 atoms): 27 s on 16 vCPUs (AMD EPYC).", "rev-vdW-DF2 single point on a slab in our DFT code, with a search for lower electronic states, 3 runs (64 to 78 atoms): 18 to 429 s each on 16 vCPUs (AMD EPYC).", "r²SCAN+rVV10 single point on a slab in our DFT code, with a search for lower electronic states, 2 runs (64 to 78 atoms): 101 to 243 s each on 16 vCPUs (AMD EPYC).", "optB88-vdW single point on a slab in our DFT code, with a search for lower electronic states, 2 runs (64 to 78 atoms): 40 to 81 s each on 16 vCPUs (AMD EPYC).", "RPBE single point on a slab in our DFT code, with a search for lower electronic states, 2 runs (64 to 78 atoms): 29 to 74 s each on 16 vCPUs (AMD EPYC).", "searches for saddles and their ends with a learned potential, and not DFT (78 atoms): 23 s on one shared H100.", "rev-vdW-DF2 force constants of an adsorbate by finite differences in our DFT code, 3 runs (78 atoms): 506 to 754 s each on 16 vCPUs (AMD EPYC)."]}